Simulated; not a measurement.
{"formula": "C8H12Cl2N6O4", "space_group": "C2/c", "property": "band gap", "method": {"name": "HSE06, without phonons or spin–orbit coupling, but for the values that name the coupling", "program": "dft", "known_error": ""}, "notes": ["HSE06's band edges were sought on its k-mesh, at points where the ground state's bands lie at or near their edges, and where its own levels pointed to a narrower gap. So a place that symmetry doesn't fix is usually taken from those bands, and is only rough.", "Coordinates of k are in the reciprocal axes of the conventional cell."], "values": {"band_gap_eV": 2.45, "gap_type": "indirect", "valence_top_at": "near k = (0, 0.2, 0)", "conduction_bottom_at": "Γ", "least_direct_gap_eV": 2.51, "least_direct_gap_at": "near k = (0, 0.12, 0)", "band_gap_with_spin_orbit_eV": 2.45}, "structure": {"cell": {"a": 19.393, "b": 3.617, "c": 18.333, "beta": 115.85}, "sites": [["C", "8f", 0.0164, 0.1328, 0.0789], ["C", "8f", 0.0578, 0.1911, 0.4826], ["C", "8f", 0.0754, 0.0444, 0.5678], ["C", "8f", 0.1875, 0.3204, 0.8524], ["H", "8f", 0.0809, 0.1013, 0.7928], ["H", "8f", 0.0974, 0.3633, 0.88], ["H", "8f", 0.175, 0.1587, 0.7398], ["H", "8f", 0.2145, 0.463, 0.462], ["H", "8f", 0.2133, 0.0813, 0.5723], ["H", "8f", 0.2317, 0.2384, 0.1875], ["O", "8f", 0.1104, 0.3555, 0.4742], ["O", "8f", 0.1417, 0.0941, 0.6221], ["N", "8f", 0.1158, 0.2574, 0.84], ["N", "8f", 0.2122, 0.2202, 0.798], ["N", "8f", 0.2353, 0.4801, 0.9214], ["Cl", "8f", 0.0379, 0.298, 0.1756]], "relaxed_in": "r²SCAN+rVV10", "starting_structure": "a measured one from the Crystallography Open Database"}, "ground_state": {"method": "r²SCAN+rVV10", "program": "dft", "energy_above_hull_meV_per_atom": 182, "band_gap_eV": 1.7, "magnetic_order": "none"}, "notes_on_the_results": {"notes": ["Spin–orbit coupling doesn't change the gap in r²SCAN on this structure, and so is taken not to change HSE06's."]}, "run_times": {"this_property": ["HSE06 single point with band energies (64 atoms, 24 k-points, bands at 5 k-points): 79 s on 32 vCPUs (Intel Xeon).", "r²SCAN single point, 2 runs (64 atoms): 16 s (40 k-points) and 44 s (80 k-points) on 16 vCPUs (Intel Xeon).", "r²SCAN single point with band energies, 2 runs (64 atoms, 40 k-points): 21 s (bands at 35 k-points) and 33 s (bands at 14 k-points) on 16 vCPUs (Intel Xeon).", "r²SCAN+SOC single point with band energies (64 atoms, 40 k-points, with a search for the band edges over many further k-points): 52 s on 16 vCPUs (Intel Xeon).", "Together these used 86 vCPU-minutes.", "Of these, the runs added for a study of the band edges with spin–orbit coupling (methods run: r²SCAN, r²SCAN+SOC) used 44 vCPU-minutes.", "A calculation may also rest on runs that weren't added for it."]}}